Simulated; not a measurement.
{"property": "capture of carriers at a defect's level", "host": "monoclinic HfO₂", "formula": "HfO2", "space_group": "P2_1/c", "defect": "Ba on a site of Hf next to an interstitial F", "symbol": "Ba_Hf–F_i", "level": "(-2/-3)", "series": ["Capture at the levels of Ba_Hf–F_i in monoclinic HfO₂", "Capture at the (-2/-3) level of Ba_Hf in monoclinic HfO₂, alone and with a neighbouring defect", "Capture at the (-2/-3) level of F_i in monoclinic HfO₂, alone and with a neighbouring defect"], "method": "Every value is calculated by DFT, and not measured, in our plane-wave PAW DFT code. Each is under its method's name: the screened hybrid HSE06; DD-r²SCAN, which is r²SCAN with a share of 1/ε∞ = 0.22 of unscreened exact exchange; the middle-range hybrid HISS; or plain r²SCAN, whose gap is too narrow. The cell has 144 sites, on r²SCAN's lattice, with one mean-value k-point and smooth cutoffs centred on 510 eV (HSE06 and HISS) and 570 eV (DD-r²SCAN and r²SCAN). Each charge's start came from a search of many sites, shapes and spins in r²SCAN and HSE06, on an earlier build. HSE06 relaxed those starts. To find two states that a downhill path joins, one charge's structure is then given the other charge and relaxed. Each method relaxed both states at those spins, and followed each along the line through the minima, with closed shells kept unpolarised. Lower electronic states were searched for at both minima's structures, and not at the other points. The points take a looser SCF tolerance than the default, which moved a test's energy by under 0.2 meV. Where the carrier leaves its orbital on the defect, the difference of the two curves is extended as a straight line. Levels have Kumagai and Oba's correction (Phys. Rev. B 89, 195205), and count from that method's own band edges. The ions beyond the cell are added, as a second vibration that a point charge displaces, to the relaxation energies, Huang–Rhys factors, light, barriers and cross-sections. Cross-sections follow Alkauskas, Yan and Van de Walle (Phys. Rev. B 90, 075202), on each method's anharmonic curves. All take HSE06's electron–phonon coupling with the bands within 26 meV of the edge, uncorrected for the cell's charge, and a point charge's Sommerfeld factor at HSE06's harmonic mean mass. That analysis is by our own code. There is no spin–orbit coupling, dispersion term, vibrational entropy or narrowing of the gap by vibrations.", "lab_check": {"result": "This kind missed most of the marks that were set before it was compared with measurements. Only its levels passed. The figures are HSE06's, mostly for Si, Ge and GaN, and no gate oxide or silicon nitride was checked.", "levels": "Passed in HSE06 and DD-r²SCAN, and missed in the other two. 55 of 57 were found, and missed by 0.13 eV on average (10% of the gap), and by up to 0.67. DD-r²SCAN's missed by 0.13, HISS's by 0.18 and r²SCAN's by 0.28. Differences within a host missed by 0.14 eV, which is 90% of their mean size, though those over 0.2 eV had the right sign in 93% of pairs. The only three in oxides (Ga₂O₃ and ZnO) were all about 0.4 eV too shallow (34 to 71% of their depth). HSE06's gaps of GaN and AlN are 8% too narrow, and the other hybrids' 5 to 16% too wide. Oxides' gaps may be further off.", "relaxation_energies": "Missed. 20 were too large by 0.17 eV on average (53% of the measured mean), as an offset and not a factor, and the other hybrids' were larger still. In GaN about 0.07 eV of that comes from how the measured ones are defined. Changes within a host were good to 28%, and those over 0.1 eV had the right sign in 96% of pairs. Ten phonon energies were 37% too low, largely as they leave out the ions beyond the cell.", "light": "Missed. All 16 energies were too low, by 0.45 eV on average (17%; DD-r²SCAN's missed by 12% and HISS's by 11%) and by up to 1.3 in ZnO, though changes over 0.2 eV within a host all had the right sign. Ten widths in GaN were within 11% on average, but their order was unreliable.", "cross_sections": "Missed badly. 30 of 44 got a value. The 16 that release under three times their relaxation energy were off by a median factor of 10, and by up to 10⁵. The other 14 were off by a median factor of about 6,000, and by up to 10¹⁰ or more, nearly all too low, as were all 7 at attractive centres.", "barriers": "Missed. The cross-sections' own had a value for only 11, which missed by 0.02 eV on average, or as much as their size. Of the 16 classical barriers on the curves, 8 were under 0.1 eV, and the rest were 0.12 to 2.3 eV. So a high barrier or a small cross-section here doesn't show that the real capture is slow."}, "known_error": "A random sample, of 69 levels of 25 defects, was repeated in HSE06 in a cell about twice as large, at one k-point. In gaps over 2 eV the levels moved by 0.3% of the gap on average, the relaxation energies by 1.5% of their mean and the barriers by 5% of theirs. In narrower gaps those were 1.3%, 7% and 27%, the last mostly in a few cases. Cross-sections typically moved under twofold, but at worst by over 10⁵ (in Ge). By the later, fuller set of those repeats, about one in nine distances between the minima, and one in seven Huang–Rhys factors, moved by 10% or more. Searching 26 crossings in all coordinates changed their barriers by about 20% of their mean, and lowered 5 by over 0.1 eV. In a small cell, VASP's HSE06 repeated 172 sums of the two relaxation energies to 0.3% of their mean in the wider gaps, and to 0.5% in the narrower. In one more it ended in another electronic state, and was 55% higher. A barrier that rests on an extended curve is rough. Searching 61 defects again, with three times the random moves, found a lower state at 7 of their 183 stable charges (4%).", "definitions": "Q is the mass-weighted distance along the straight line from the higher charge's minimum (x = 0) to the lower's (x = 1). A charge's relaxation energy is its energy at the other's structure above its own minimum. Its phonon energy is from the cell's curvature along Q about that minimum, and its Huang–Rhys factor counts the phonons in its relaxation. A barrier on the curves is the least classical energy at which the two states meet, with the carrier at its band's edge. Tunnelling or a crossing off the line can make a real activation energy far lower, and a repulsive centre's field adds to it. Marcus's is (released − λ)²/4λ, for the mean relaxation energy λ, where the two are within twofold. A capture is inverted if it releases more than the final charge's relaxation energy. Light's energies are vertical ones, between the level and that band's edge. They're given where they lie in the gap and both charges keep the carrier on the defect, and don't show that it glows. A width is at half height, for a Gaussian. It takes one vibration along the line for all those in the cell, and so is narrower than they would give wherever soft and stiff ones both take part. A cross-section is for direct capture by many phonons alone, into one final structure, and is the coefficient over √(3kT/m), with the density-of-states mass. It leaves out capture through excited or hydrogen-like states, other vibrations, Auger capture and light, so a real one can be far larger. The carrier is taken to be in its band, though many oxides trap holes by themselves. A host's atom between the sites, with an empty site beside it, has sometimes just swung aside by about 1 Å, with its bonds whole. A small v is a vacancy.", "notes_with_values_in_HSE06_unless_they_name_another_method": ["In this host HSE06 traps a hole with no defect, about 0.11 eV from its band's edge. So a defect binds one only by as much as its level is deeper than that.", "Some of these results are doubtful; see the notes after them."], "band_gap_eV": {"HSE06": 5.72, "DD-r²SCAN": 6.58, "HISS": 6.58, "r²SCAN": 4.59}, "level_above_valence_band_eV": {"HSE06": 1.87, "DD-r²SCAN": 2.31, "HISS": 2.34, "r²SCAN": 1.21}, "distance_between_the_minima_u½Å": {"HSE06": 3.48, "DD-r²SCAN": 3.47, "HISS": 3.46, "r²SCAN": 3.35}, "longest_move_of_an_atom_Å": {"HSE06": 0.23, "DD-r²SCAN": 0.22, "HISS": 0.23, "r²SCAN": 0.21}, "part_of_each_relaxation_energy_from_ions_beyond_the_cell_eV": 0.28, "states": [{"charge": -2, "net_spin_μB": 1, "structure_in_HSE06": "One O lies between the sites, with 3 O at 2.03 to 2.61 Å, 3 Hf at 2.14 to 2.74 Å, 1 F at 2.41 Å and 1 Ba at 2.56 Å. One Ba lies on a 7-fold site of Hf, with 7 O at 2.38 to 2.61 Å and 1 F at 2.50 Å. One F lies between the sites, with 3 Hf at 2.14 to 2.59 Å, 6 O at 2.39 to 2.54 Å and 1 Ba at 2.50 Å. A 3-fold site of O is empty, 1.21 Å from the O, 1.83 Å from the Ba and 1.32 Å from the F.", "relaxation_is_a_rough_one_from_an_extended_curve_in": "r²SCAN", "relaxation_energy_eV": {"HSE06": 1.31, "DD-r²SCAN": 1.41, "HISS": 1.52, "r²SCAN": 0.99}, "phonon_energy_meV": {"HSE06": 29, "DD-r²SCAN": 30, "HISS": 31, "r²SCAN": 27}, "Huang_Rhys_factor": {"HSE06": 38.0, "DD-r²SCAN": 41.0, "HISS": 43.0, "r²SCAN": 29.0}}, {"charge": -3, "net_spin_μB": 0, "structure_in_HSE06": "One O lies between the sites, with 3 Hf at 1.97 to 2.81 Å, 2 O at 2.37 to 2.54 Å, 1 F at 2.45 Å and 1 Ba at 2.49 Å. One Ba lies on a 7-fold site of Hf, with 7 O at 2.38 to 2.63 Å and 1 F at 2.53 Å. One F lies between the sites, with 3 Hf at 2.19 to 2.60 Å, 7 O at 2.32 to 2.79 Å and 1 Ba at 2.53 Å. A 3-fold site of O is empty, 1.07 Å from the O, 1.83 Å from the Ba and 1.51 Å from the F.", "relaxation_energy_eV": {"HSE06": 1.75, "DD-r²SCAN": 1.8, "HISS": 1.85, "r²SCAN": 1.55}, "phonon_energy_meV": {"HSE06": 32, "DD-r²SCAN": 32, "HISS": 33, "r²SCAN": 31}, "Huang_Rhys_factor": {"HSE06": 50.0, "DD-r²SCAN": 50.0, "HISS": 51.0, "r²SCAN": 45.0}}], "electron_capture": {"reaction": "Ba_Hf–F_i(-2) + e⁻ → Ba_Hf–F_i(-3)", "centre": "repulsive", "energy_released_eV": {"HSE06": 3.85, "DD-r²SCAN": 4.27, "HISS": 4.23, "r²SCAN": 3.37}, "Marcus's_barrier_eV": {"HSE06": 0.88, "DD-r²SCAN": 1.11, "HISS": 0.96, "r²SCAN": 0.87}, "emitted_light_eV": {"HSE06": 2.1, "DD-r²SCAN": 2.47, "HISS": 2.38, "r²SCAN": 1.82}, "its_width_at_0_K_eV": {"HSE06": 0.65, "DD-r²SCAN": 0.66, "HISS": 0.67, "r²SCAN": 0.62}, "absorbed_light_that_frees_the_carrier_eV": {"HSE06": 5.16, "DD-r²SCAN": 5.68, "HISS": 5.75}, "direct_multiphonon_cross_section_at_300_K_cm²": {"HSE06": "under 1e-24", "DD-r²SCAN": "under 1e-24", "HISS": "under 1e-24", "r²SCAN": 2.1e-24}, "in_HSE06": {"coupling_eV_per_u½Å": 0.0076, "coupling_taken_at": "Ba_Hf–F_i(-3)", "Sommerfeld_factor_at_300_K": 0.00016}}, "hole_capture": {"reaction": "Ba_Hf–F_i(-3) + h⁺ → Ba_Hf–F_i(-2)", "centre": "attractive", "energy_released_eV": {"HSE06": 1.87, "DD-r²SCAN": 2.31, "HISS": 2.34, "r²SCAN": 1.21}, "barrier_rests_on_an_extended_curve_in": "HSE06, DD-r²SCAN, HISS and r²SCAN", "barrier_on_the_curves_eV": {"r²SCAN": 0.02}, "Marcus's_barrier_eV": {"HSE06": 0.02, "DD-r²SCAN": 0.08, "HISS": 0.06, "r²SCAN": 0.0}, "emitted_light_eV": {"HSE06": 0.56, "DD-r²SCAN": 0.9, "HISS": 0.82}, "its_width_at_0_K_eV": {"DD-r²SCAN": 0.5, "HISS": 0.54}, "absorbed_light_that_frees_the_carrier_eV": {"HSE06": 3.62, "DD-r²SCAN": 4.11, "HISS": 4.2, "r²SCAN": 2.76}, "doubts_on_the_cross_section": "With the coupling at Ba_Hf–F_i(-3) instead, HSE06 gives 5.1e-15 cm². A value over 1.4e-14 cm² passes what s-wave scattering allows at 300 K, so it only shows that the capture is very fast.", "direct_multiphonon_cross_section_at_300_K_cm²": {"HSE06": 1.6e-13, "DD-r²SCAN": 1.1e-14, "HISS": 4.3e-14, "r²SCAN": 1.3e-12}, "its_range_among_the_hybrids_in_decades": 1.2, "in_HSE06": {"coupling_eV_per_u½Å": 0.031, "coupling_taken_at": "Ba_Hf–F_i(-2)", "Sommerfeld_factor_at_300_K": 45.0, "coefficient_at_300_K_cm³_per_s": 1e-06, "cross_section_cm²": {"150 K": 1.9e-13, "450 K": 1.7e-13}, "its_activation_energy_near_300_K_eV": 0.0}}, "agreement_between_methods": {"the_level_lies": {"in the gap's lower half": "HSE06, DD-r²SCAN, HISS and r²SCAN"}, "the_lower_barrier_on_the_curves_is": {"the hole's": "HSE06, DD-r²SCAN, HISS and r²SCAN"}, "the_electron's_capture_is": {"inverted": "HSE06, DD-r²SCAN, HISS and r²SCAN"}, "the_hole's_capture_is": {"inverted": "HSE06, DD-r²SCAN, HISS and r²SCAN"}, "range_of_λ_among_the_hybrids_as_percent_of_its_mean": 10}, "atoms_in_HSE06": {"orbital_that_takes_the_carrier": "By Löwdin's projections at x = 0.5 and one k-point, which can make like atoms differ, it has 47% on O1 (mostly p) and 31% on O2 (mostly p), and 2% on the half of the atoms that is furthest from the defect.", "bonds_and_near_distances_that_change_most_Å_from_-2_to_-3": ["O1–O2 2.03 → 2.37", "Hf3–F1 2.518 → 2.287", "Hf2–F1 2.819 → 3.037", "Hf1–O1 2.146 → 1.972", "Hf2–O9 2.234 → 2.381", "Hf1–O11 2.191 → 2.288", "O10–Hf4 2.303 → 2.397"], "columns": "atom | place at x = 0, in Å from the defect's middle | move to x = 1, in Å | moments at x = 0 and 1, in μB | Bader charges likewise", "nearest_atoms": ["O1 | 0.07 1.01 0.92 | 0.05 -0.04 -0.16 | 0.51 0.00 | -1.02 -1.34", "Ba1 | -1.35 -0.75 -0.27 | 0.02 -0.01 -0.03 | 0.01 0.00 | 1.56 1.55", "F1 | 1.08 -0.40 -0.74 | 0.02 -0.08 -0.21 | 0.02 0.00 | -0.82 -0.82", "O2 | -0.34 0.88 2.91 | -0.05 -0.07 0.16 | 0.37 0.00 | -1.12 -1.33", "Hf1 | 1.39 1.71 -0.62 | -0.04 -0.05 0.00 | 0.03 0.00 | 2.78 2.75", "Hf2 | 1.02 -0.53 2.07 | -0.09 0.13 0.01 | -0.01 0.00 | 2.75 2.74", "O3 | -0.38 -2.82 -0.92 | -0.01 -0.03 -0.01 | 0.00 0.00 | -1.33 -1.33", "O4 | 3.05 0.59 -1.64 | 0.02 -0.01 0.01 | 0.00 0.00 | -1.40 -1.40", "O5 | -2.36 0.77 -1.83 | 0.00 0.01 0.00 | 0.00 0.00 | -1.39 -1.40", "O6 | 2.51 -2.02 -1.84 | 0.03 -0.04 -0.02 | 0.00 0.00 | -1.40 -1.39", "O7 | 0.66 1.13 -2.59 | 0.00 0.03 -0.03 | 0.00 0.00 | -1.36 -1.36", "O8 | -0.64 -1.65 1.95 | -0.02 0.01 -0.02 | 0.00 0.00 | -1.34 -1.34", "O9 | 2.03 -2.10 0.84 | -0.01 0.01 -0.03 | 0.00 0.00 | -1.41 -1.41", "Hf3 | 1.78 -0.48 -3.16 | -0.01 -0.01 0.02 | 0.00 0.00 | 2.77 2.77", "Hf4 | -1.96 2.10 2.41 | 0.08 -0.05 0.01 | 0.00 0.00 | 2.77 2.77", "O10 | -3.09 3.22 0.75 | 0.00 0.01 -0.02 | 0.00 0.00 | -1.41 -1.41", "O11 | 2.46 3.22 -1.79 | 0.03 0.03 -0.02 | 0.01 0.00 | -1.41 -1.41", "O12 | -0.67 0.16 5.35 | -0.04 0.04 0.12 | 0.02 0.00 | -1.35 -1.36"]}, "curves_in_HSE06": {"columns": "x | Q in u½Å | the cell's energy in eV above its own minimum, of Ba_Hf–F_i(-2) | of Ba_Hf–F_i(-3). Brackets mark a point that the curve leaves out, as one charge's electrons are changing their state there or before it, and a dash one that wasn't obtained.", "points": ["-1.28 | -4.46 | 2.618 | (7.578)", "-0.97 | -3.39 | 1.424 | 5.985", "-0.66 | -2.31 | 0.623 | 4.214", "-0.34 | -1.20 | 0.158 | 2.704", "0.00 | 0.00 | 0.000 | 1.468", "0.25 | 0.87 | 0.075 | 0.818", "0.50 | 1.74 | 0.289 | 0.361", "0.75 | 2.61 | 0.621 | 0.090", "1.00 | 3.48 | 1.024 | 0.000", "1.31 | 4.57 | (1.345) | 0.141", "1.64 | 5.72 | – | 0.606", "1.97 | 6.86 | – | 1.411", "2.30 | 8.02 | – | 2.617"]}, "host_crystal": {"primitive_cell_Å": ["5.1136 0.0000 -0.0068", "0.0000 5.1816 0.0000", "-0.8647 0.0000 5.2237"], "supercell_matrix": [[-1, 2, -1], [1, 2, 1], [2, -1, -1]], "nearest_image_Å": 12.4, "means_over_directions_in_r²SCAN": {"optical_permittivity": 4.55, "static_permittivity": 17.6, "mean_longitudinal_optical_phonon_meV": 83}, "masses_of_one_band_and_valley_in_HSE06": {"electron": {"density_of_states": 1.6, "harmonic_mean": 1.3}, "hole": {"density_of_states": 3.1, "harmonic_mean": 2.7}}}, "notes_on_the_results": {"notes_with_values_in_HSE06_unless_they_name_another_method": ["Ba_Hf–F_i(-2) is never the lowest charge (a negative U), by at least 0.37 eV: -1 and -3 are equal at 2.24 eV from the valence band's edge."]}, "run_times": ["HSE06 relaxation and search for lower electronic states in our DFT code, 3 runs (145 atoms): 29 to 42 s each on one H100.", "HSE06 in our DFT code: both charges' relaxations, the points of both curves, and the searches for lower electronic states (145 atoms): 221 s on one H100.", "HSE06 relaxation of the perfect supercell, and band edges in the primitive cell, in our DFT code (144 atoms): 19 s on one H200.", "HSE06 electron–phonon couplings with the band edges in our DFT code (145 atoms): 166 s on one H100.", "DD-r²SCAN in our DFT code: both charges' relaxations, the points of both curves, and the searches for lower electronic states (145 atoms): 313 s on one H100.", "DD-r²SCAN relaxation of the perfect supercell, and band edges in the primitive cell, in our DFT code (144 atoms): 26 s on one H200.", "HISS in our DFT code: both charges' relaxations, the points of both curves, and the searches for lower electronic states (145 atoms): 399 s on one H100.", "HISS relaxation of the perfect supercell, and band edges in the primitive cell, in our DFT code (144 atoms): 49 s on one H200.", "r²SCAN in our DFT code: both charges' relaxations, the points of both curves, and the searches for lower electronic states (145 atoms): 1,179 s on 32 vCPUs (AMD EPYC 9755).", "r²SCAN relaxation of the perfect supercell, and band edges in the primitive cell, in our DFT code (144 atoms): 21 s on 32 vCPUs (AMD EPYC)."]}